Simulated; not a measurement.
{"formula": "ScPtCu4", "space_group": "F-43m", "property": "Bader charges", "method": {"name": "r²SCAN, with Bader's analysis of the density", "program": "our DFT code", "known_error": "In our tests on over 100 crystals, our DFT code's and VASP's mean charges of an element differed by 0.01 e in the median, and by about 0.3 e at most, in perchlorates, where our DFT code's match a calculation with all the electrons."}, "notes": ["A Bader charge is not an oxidation state: in a salt it's usually smaller, and in an alloy it also counts how the atoms share the space.", "Our own script averages the atoms' charges, and gives any maximum of the density on a bond between two like atoms of a non-metal or metalloid to those atoms.", "Electrons between the atoms, as in an electride, count as an atom's unless the density has a maximum there.", "The values leave out spin–orbit coupling."], "values": {"mean_charges_e": {"Sc": 1.66, "Pt": -1.07, "Cu": -0.15}, "mean_basin_volumes_Å3": {"Sc": 10.1, "Pt": 21.3, "Cu": 12.1}}, "structure": {"cell": {"a": 6.838}, "sites": [["Sc", "4a", 0, 0, 0], ["Pt", "4c", 0.25, 0.25, 0.25], ["Cu", "16e", 0.6246, 0.6246, 0.6246]], "relaxed_in": "r²SCAN", "starting_structure": "a calculated one from the Alexandria database"}, "ground_state": {"method": "r²SCAN", "program": "our DFT code", "energy_above_hull_meV_per_atom": 20, "magnetic_order": "none"}, "run_times": {"this_property": ["Our DFT code, r²SCAN single point with Bader charges (6 atoms, 10×10×10 k-mesh): 10 s on 4 vCPUs (AMD EPYC)."]}}